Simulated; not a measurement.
{"formula": "Ce3InS6", "space_group": "P2_12_12", "property": "a calculation that gave no result", "of": {"calculation": "small strains"}, "method": {"name": "small strains, for the crystal as relaxed in r²SCAN", "program": "The DFT code for the ground state"}, "notes": ["The remaining notes are on the crystal's structure and ground state.", "r²SCAN leaves the 4f electron of trivalent Ce at the Fermi level, which can make an insulator a metal. A partly filled 4f shell has several states in r²SCAN, and a calculation can end in one that is up to 0.1 eV per atom above the lowest.", "Beside the open 4f shell of trivalent Ce, Eu or Yb, the gap in r²SCAN usually opens at the 4f levels, and was 4 to 8 times too narrow in our tests on five oxides.", "r²SCAN can choose the wrong magnetic order, or give one to a crystal that really has none."], "caution": "The crystal's structure or ground state is in some doubt; see the notes after the results.", "structure": {"cell": {"a": 13.931, "b": 16.818, "c": 4.001}, "sites": [["Ce", "4c", 0.042, 0.2212, 0.2463], ["Ce", "4c", 0.1863, 0.6454, 0.2509], ["Ce", "4c", 0.2547, 0.3936, 0.2502], ["In", "2a", 0, 0, 0.7568], ["In", "2b", 0, 0.5, 0.7518], ["S", "4c", 0.021, 0.3975, 0.2517], ["S", "4c", 0.0927, 0.9188, 0.2525], ["S", "4c", 0.1136, 0.1122, 0.7483], ["S", "4c", 0.1083, 0.7473, 0.7512], ["S", "4c", 0.1824, 0.2867, 0.7504], ["S", "4c", 0.1876, 0.519, 0.7521]], "relaxed_in": "r²SCAN", "starting_structure": "a calculated one from the Open Quantum Materials Database"}, "ground_state": {"method": "r²SCAN", "program": "dft", "energy_above_hull_meV_per_atom": 0, "magnetic_order": "ferrimagnetic", "kind_of_order_is_decided_in_this_method": false}, "notes_on_the_results": {"notes": ["A strained cell's electrons did not reach self-consistency.", "The remaining notes are on the crystal's structure and ground state.", "The crystal's relaxation moved far from the starting structure.", "The magnetic order is undecided, since the lowest states are too close to rank with confidence."]}, "run_times": {"this_calculation": ["r²SCAN relaxation in a fixed cell for the elastic constants, with its SCF unconverged, 18 runs (40 atoms, 156 k-points, spin-polarised): 84 min to 5.2 h each on 16 vCPUs (Intel Xeon), summing to 44 h."]}}